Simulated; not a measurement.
{"series": "Binding of L, with a charge of −1, to give Cu(I) with 3 × L, at a net charge of −2", "what_changes": "the ligand L", "about": "These values are gathered from the members' own records, and the series may have further members that aren't given here. A pair of members is compared in the methods that have both. The methods disagree on it if two put it in opposite orders, each by more than any stated margin, and it's otherwise too close to tell if one is within that margin. Signs are counted likewise. A percentage is null where the mean size is within the margin. Agreement between methods doesn't show that they're right.", "quantities": [{"quantity": "log₁₀ K of binding, with 12 outer waters", "methods_and_checks": ["Single points in def2-TZVPD and SMD water, with any CCSD(T) in a local approximation (DLPNO) and near its basis limit, on B3LYP-D4's structures and vibrations of the lowest forms that a learned potential proposed, at 25 °C. Any CCSD(T) has ωB97M-V's outer waters. All methods share their arrangements, which scatter by about 6 kJ/mol a solute, so small differences between members may be chance. Against 553 binding constants that were measured, or follow from measured constants, ωB97M-V's values with 12 outer waters were 2.5 powers of ten off on average (50% of their mean size), with a mean error of +1.8. The other methods' average misses were: PBE0-D3(BJ) 3.3, r²SCAN-D4 2.9, CCSD(T) 2.5 (on 131). Between like-charged cases that differ only in the ion or the ligand, the 2741 changes were off by 67% of their measured mean size, and 92% of the 1754 of a power of ten or more had the right sign. Within one oxidation state, the 2708 changes were off by 67% of their measured mean size, and 92% of the 1736 of a power of ten or more had the right sign. The check of ωB97M-V, whose marks were 2 powers of ten, 50% and 85%, was missed."], "members": [{"member": "acetate, as C₂H₃O₂⁻", "note": "[Cu(C₂H₃O₂)₂]⁻ + C₂H₃O₂⁻ ⇌ [Cu(C₂H₃O₂)₃]²⁻.", "ωB97M-V": 0.4, "PBE0-D3(BJ)": -0.5, "r²SCAN-D4": 0.8, "CCSD(T)": -2.0}, {"member": "cyanide, as CN⁻", "note": "[Cu(CN)₂(H₂O)₂]⁻ + CN⁻ ⇌ [Cu(CN)₃]²⁻ + 2 H₂O.", "ωB97M-V": 4.4, "PBE0-D3(BJ)": 5.4, "r²SCAN-D4": 5.7}, {"member": "nitrate, as NO₃⁻", "note": "[Cu(NO₃)₂(H₂O)₂]⁻ + NO₃⁻ ⇌ [Cu(NO₃)₃(H₂O)]²⁻ + H₂O.", "ωB97M-V": -0.8, "PBE0-D3(BJ)": -0.4, "r²SCAN-D4": 0.8}], "agreement": {"margin": 0.5, "all methods": {"on_each_member's_sign": {"agree": 1, "disagree": 2}, "on_each_pair's_order": {"agree": 2, "disagree": 0, "too_close_to_tell": 1}}, "PBE0-D3(BJ) against ωB97M-V": {"on_each_member's_sign": {"agree": 1, "disagree": 0, "too_close_to_tell": 2}, "on_each_pair's_order": {"agree": 2, "disagree": 0, "too_close_to_tell": 1}, "mean_difference": 0.167, "mean_absolute_difference_as_percent_of_the_mean_size": 41.1, "mean_absolute_difference_in_changes_between_members_as_percent_of_their_mean_size": 36.5}, "r²SCAN-D4 against ωB97M-V": {"on_each_member's_sign": {"agree": 1, "disagree": 1, "too_close_to_tell": 1}, "on_each_pair's_order": {"agree": 2, "disagree": 0, "too_close_to_tell": 1}, "mean_difference": 1.1, "mean_absolute_difference_as_percent_of_the_mean_size": 58.9, "mean_absolute_difference_in_changes_between_members_as_percent_of_their_mean_size": 23.1}}}, {"quantity": "log₁₀ K of binding, with no outer waters", "methods_and_checks": ["Single points in def2-TZVPD and SMD water, with any CCSD(T) in a local approximation (DLPNO) and near its basis limit, on B3LYP-D4's structures and vibrations of the lowest forms that a learned potential proposed, at 25 °C. Each species' form was chosen by ωB97M-V, allowing for outer waters, and so needn't be its lowest without them, or in another method. Against 553 binding constants that were measured, or follow from measured constants, ωB97M-V's values with no outer waters were 9.3 powers of ten off on average (185% of their mean size), with a mean error of +9.3. The other methods' average misses were: PBE0-D3(BJ) 10.0, r²SCAN-D4 10.1, LC-ωPBE-D3(BJ) 10.4, CCSD(T) 9.1 (on 188). Between like-charged cases that differ only in the ion or the ligand, the 2741 changes were off by 121% of their measured mean size, and 93% of the 1754 of a power of ten or more had the right sign. Within one oxidation state, the 2708 changes were off by 120% of their measured mean size, and 93% of the 1736 of a power of ten or more had the right sign. The check of ωB97M-V, whose marks were 2 powers of ten, 50% and 85%, was missed."], "members": [{"member": "acetate, as C₂H₃O₂⁻", "note": "[Cu(C₂H₃O₂)₂]⁻ + C₂H₃O₂⁻ ⇌ [Cu(C₂H₃O₂)₃]²⁻.", "ωB97M-V": -5.0, "PBE0-D3(BJ)": -5.8, "r²SCAN-D4": -4.4, "LC-ωPBE-D3(BJ)": -5.5, "CCSD(T)": -7.4}, {"member": "cyanide, as CN⁻", "note": "[Cu(CN)₂(H₂O)]⁻ + CN⁻ ⇌ [Cu(CN)₃]²⁻ + H₂O.", "ωB97M-V": 6.6, "PBE0-D3(BJ)": 8.0, "r²SCAN-D4": 9.4, "LC-ωPBE-D3(BJ)": 9.1, "CCSD(T)": 6.6}, {"member": "nitrate, as NO₃⁻", "note": "[Cu(NO₃)₂(H₂O)₂]⁻ + NO₃⁻ ⇌ [Cu(NO₃)₃]²⁻ + 2 H₂O.", "ωB97M-V": 0.5, "PBE0-D3(BJ)": -0.1, "r²SCAN-D4": 1.0, "LC-ωPBE-D3(BJ)": 0.9, "CCSD(T)": 1.5}], "agreement": {"margin": 0.5, "all methods": {"on_each_member's_sign": {"agree": 2, "disagree": 0, "too_close_to_tell": 1}, "on_each_pair's_order": {"agree": 3, "disagree": 0}}, "PBE0-D3(BJ) against ωB97M-V": {"on_each_member's_sign": {"agree": 2, "disagree": 0, "too_close_to_tell": 1}, "on_each_pair's_order": {"agree": 3, "disagree": 0}, "mean_difference": 0.0, "mean_absolute_difference_as_percent_of_the_mean_size": 23.1, "mean_absolute_difference_in_changes_between_members_as_percent_of_their_mean_size": 19.0}, "r²SCAN-D4 against ωB97M-V": {"on_each_member's_sign": {"agree": 2, "disagree": 0, "too_close_to_tell": 1}, "on_each_pair's_order": {"agree": 3, "disagree": 0}, "mean_difference": 1.3, "mean_absolute_difference_as_percent_of_the_mean_size": 32.2, "mean_absolute_difference_in_changes_between_members_as_percent_of_their_mean_size": 19.8}, "LC-ωPBE-D3(BJ) against ωB97M-V": {"on_each_member's_sign": {"agree": 2, "disagree": 0, "too_close_to_tell": 1}, "on_each_pair's_order": {"agree": 3, "disagree": 0}, "mean_difference": 0.8, "mean_absolute_difference_as_percent_of_the_mean_size": 28.1, "mean_absolute_difference_in_changes_between_members_as_percent_of_their_mean_size": 25.9}, "CCSD(T) against ωB97M-V": {"on_each_member's_sign": {"agree": 2, "disagree": 0, "too_close_to_tell": 1}, "on_each_pair's_order": {"agree": 3, "disagree": 0}, "mean_difference": -0.467, "mean_absolute_difference_as_percent_of_the_mean_size": 28.1, "mean_absolute_difference_in_changes_between_members_as_percent_of_their_mean_size": 29.3}}}, {"quantity": "the product's shortest bond from the centre to that ligand, in Å", "methods_and_checks": ["B3LYP-D4 in C-PCM water, with no outer waters. Each species' form was chosen by ωB97M-V, allowing for outer waters, and so needn't be its lowest without them, or in another method."], "members": [{"member": "acetate, as C₂H₃O₂⁻", "note": "In [Cu(C₂H₃O₂)₃]²⁻.", "B3LYP-D4": 1.939}, {"member": "cyanide, as CN⁻", "note": "In [Cu(CN)₃]²⁻.", "B3LYP-D4": 1.971}, {"member": "nitrate, as NO₃⁻", "note": "In [Cu(NO₃)₃]²⁻.", "B3LYP-D4": 2.001}]}]}